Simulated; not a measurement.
{"formula": "Mg3Au3Ga2", "space_group": "C2/m", "property": "optical response and colour of a metal", "method": {"name": "r²SCAN", "program": "dft", "known_error": "In our tests on 21 metals, its reflectance near 633 nm missed the measured one by 4 percentage points in the median, but by 19 to 28 in copper, TiN and AuAl₂, and in an earlier test by 38 in VN."}, "notes": ["The spectrum is that of independent particles, without local fields or spin–orbit coupling. The free electrons' damping isn't calculated, but taken as 0.1 eV. The transitions between bands are smeared by 0.1 eV, and their lifetimes, which would smooth peaks and dips, are left out.", "A reflectance is a flat surface's at normal incidence, and the colour is that of its mirror reflection in daylight. They and ε are means over polarisations. The film is free-standing and has that mean ε, and the sunlight is AM1.5G. The sphere is far smaller than the wavelength, and a value for a range is a mean over photon energy.", "r²SCAN puts the filled d bands of Au too high, so any transitions from them begin too low, in a true metal by some tenths of an eV.", "The lowest plasmon is taken as the first energy at which ε₁ rises through zero with an ε₂ under 2, or under 5 if that zero is sharp. The strongest peak of energy loss can lie far higher. Over 8 eV ε₁ often grazes zero, so the plasmon can be many eV wide, and another zero could have counted. Its energy hasn't been tested against measurement."], "values": {"unscreened_plasma_energy_of_free_electrons_eV": 7.3, "least_unscreened_plasma_energy_over_polarisations_eV": 7.06, "polarisation_of_plasmon_and_onset": "none, as they are those of the mean ε", "lowest_plasmon_eV": 10.58, "interband_onset_eV": null, "reflectance_percent": {"450 nm": 81, "550 nm": 82, "633 nm": 81, "650 nm": 81}, "permittivity_at_633_nm": {"ε1": -26, "ε2": 19}, "interband_ε2": {"0.5 eV": 123, "0.75 eV": 90, "1 eV": 57, "1.25 eV": 39, "1.5 eV": 27, "2 eV": 17, "3 eV": 6.2, "5 eV": 3.0}, "plasmonic_quality_−ε1/ε2_at_633_nm": 1.4, "colour_CIELAB": {"L*": 92, "a*": -1, "b*": 1, "C*": 1}, "sunlight_absorbed_by_an_opaque_piece_percent": 17, "daylight_through_a_10_nm_film_percent": 19, "width_of_hyperbolic_range_eV": 0.0, "absorption_of_a_small_sphere_in_water_um2_per_um3": {"400 to 700 nm": 9.0, "700 to 1350 nm": 1.8}, "mean_interband_ε2_from_800_to_2500_nm": 62}, "structure": {"cell": {"a": 18.306, "b": 3.344, "c": 4.625, "beta": 94.34}, "sites": [["Mg", "2a", 0, 0, 0], ["Mg", "4i", 0.1196, 0, 0.5445], ["Au", "2d", 0, 0.5, 0.5], ["Au", "4i", 0.3692, 0, 0.9651], ["Ga", "4i", 0.2471, 0, 0.2545]], "relaxed_in": "r²SCAN", "starting_structure": "a calculated one from the Alexandria database"}, "ground_state": {"method": "r²SCAN", "program": "dft", "energy_above_hull_meV_per_atom": 82, "magnetic_order": "none"}, "notes_on_the_results": {"notes": ["The free electrons' plasma energy is 7.30 eV (7.5 nearly perpendicular to the ab plane, 7.3 at 8° from a and 7.1 along b). With the transitions between bands, the lowest plasmon lies at 10.58 eV, where the mean ε₁ rises through zero and ε₂, with the free electrons' part, is 1.5.", "The mean ε₂ of the transitions between bands is already over 1 at 0.3 eV, the lowest energy that is looked at, so no onset is given. A clear window, in which it stays under 1 just above the plasmon, is looked for only where the plasmon lies under 5 eV.", "At 633 nm, depending on the polarisation, the reflectance runs from 76 to 85%, a contrast of 9 points.", "The absorption of a small sphere of it in water has no strong, clear peak between 0.5 and 5 eV, but rises to 168 μm² per μm³ by 5 eV. The sphere's plasmon needs ε₁ near −3.5 and a small ε₂."]}, "run_times": {"this_property": ["r²SCAN single point with independent-particle optics (8 atoms, 450 k-points, 225-point k-mesh for the optics, 101 bands, k·p interpolation between the k-points): 2.4 min on 4 vCPUs (Intel Xeon)."]}}